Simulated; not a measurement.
{"formula": "Bi2Si3O9", "space_group": "P6_3/m", "property": "core-level shift in X-ray photoemission", "of": {"line": "O 1s", "reference": "IrO₂, in space group 136"}, "method": {"name": "r²SCAN without spin–orbit coupling, with a core electron taken out of one atom in a supercell of 84 atoms, and the valence electrons relaxed (ΔSCF). Our own script subtracts the reference crystal's result", "program": "VASP 6.6.1, with our DFT code and pydefect 0.10.1 for a charged supercell's images", "known_error": "In our tests on 16 lines of oxides with a gap, 11 shifts were 0.4 to 1.5 eV above the measured ones, by 1.1 on average, and the others, which were Ti's and those of the narrow-gap Bi₂O₂Se, were up to 0.8 below them."}, "notes": ["The hole leaves the supercell charged. The screening part includes a correction of +0.58 eV for its periodic images, with the electrons' permittivity of 3.3 to 3.5 that our DFT code gives in r²SCAN.", "Counted from the valence band's top, as the known error's measurements of such crystals are too, a shift tells as much of that top as of the atom's charge. Counted from the Fermi level, as most spectra are, the line would lie higher by up to that top's real distance from the conduction band. The top is r²SCAN's, whose error differs between kinds of state, so a small shift between two crystals with unlike tops may be the functional's.", "The sites of O are numbered as the structure lists them, and a value without a site is the mean over its atoms.", "A positive shift is a higher binding energy than the reference's. The initial-state part is from the level's depth in the ground state, and the screening part is positive where the hole is screened less well than in the reference. Satellites, vibrations and surfaces are left out.", "The level's depth is from the crystal's own cell, and the screening part from two runs of the supercell with the same settings, with the hole and without. There the hole's atom is a species of its own, and the others may have softer PAW files.", "The reference was calculated at its measured structure.", "The remaining notes are on the crystal's structure and ground state.", "With spin–orbit coupling a gap in r²SCAN is usually too narrow, so it needn't be nearer the real one than the gap without."], "values": {"binding_energy_from_the_valence_band_top_eV": 529.21, "binding_energy_shift_eV": -0.79, "initial_state_part_eV": -3.14, "screening_part_eV": 2.35, "binding_energy_from_the_valence_band_top_by_site_eV": {"O1": 529.99, "O2": 528.82}, "binding_energy_shift_by_site_eV": {"O1": -0.01, "O2": -1.18}, "initial_state_part_by_site_eV": {"O1": -2.81, "O2": -3.3}, "screening_part_by_site_eV": {"O1": 2.79, "O2": 2.13}, "counted_from": "the valence band's top", "reference_counted_from": "the Fermi level"}, "structure": {"cell": {"a": 6.844, "c": 9.51}, "sites": [["Bi", "4f", "1/3", "2/3", 0.0252], ["Si", "6h", 0.2793, 0.0653, 0.25], ["O", "6h", 0.0565, 0.8102, 0.25], ["O", "12i", 0.0787, 0.6632, 0.6086]], "relaxed_in": "r²SCAN", "starting_structure": "a calculated one from the Materials Project"}, "ground_state": {"method": "r²SCAN", "program": "our DFT code", "energy_above_hull_meV_per_atom": 3, "magnetic_order": "none"}, "notes_on_the_results": {"notes": ["The remaining notes are on the crystal's structure and ground state.", "Without spin–orbit coupling, a wide gap in r²SCAN of an oxide of Bi is typically within about 10% of the measured edge of absorption."]}, "run_times": {"this_property": ["Our DFT code, r²SCAN DFPT permittivity and Born charges with their ground state (28 atoms, 48 k-points, 48-point k-mesh for the density and further k-points of its own for the field's response): 13 s on 16 vCPUs (AMD EPYC).", "pydefect, image-charge correction: 1 s on 4 vCPUs (AMD EPYC).", "Its runs, timed or not, include those on its reference."]}}